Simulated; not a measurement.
{"formula": "BaRu2Sb2", "space_group": "I4/mmm", "property": "orbital make-up of the electronic states", "method": {"name": "r²SCAN+rVV10, with Löwdin's projections of the states", "program": "our DFT code", "known_error": "In our tests on 61 crystals, our DFT code and VASP agreed within 0.05 eV on a centre and 1 point on a share nine times in ten, but another choice of orbitals often changes a share by 10 to 60% of itself, and typically moves a centre by 0.1 eV, or by 0.3 for an early metal's d and 0.7 for a metal's p."}, "notes": ["Our DFT code projects the states on free atoms' orbitals, made orthogonal by Löwdin's method, and our own script averages over energy, so counts and shares are approximate.", "A shell's centre is the mean energy of the middle 80% of its filled states, over all its element's atoms, and its marks are the means around their 10% and 90% points. Its count includes its share of the bonds, so a formally empty shell has one too.", "Energies are from the Fermi level, and states are counted down to −12 eV, or −17 for Ba 5p, Sb 5s and Sb 5p. A shell may have gaps between its marks, so its centre is a mean and needn't be a level. Weight in a distant band can pull a mark far out, and the centre too.", "Densities of states are of both spins, and are converged to about 5%, except beside narrow peaks and in dips. Those at the Fermi level are averaged over about 0.1 eV, so beside a steep edge they take in its tail.", "The rest of the states lies in shells that aren't named, such as most elements' outer s, or in no orbital, as between the atoms. Most metals' empty p shells aren't projected on, so their neighbours' counts and shares take in part of that weight.", "The empty d shell of Ba is projected on for the shares, and not for the counts.", "The d shell of Ba is wide enough to take in part of the neighbours' states, so its weight at the Fermi level can be too high.", "These states are calculated without spin–orbit coupling, which would split Ba 5p and Sb 5p."], "structure": {"cell": {"a": 4.461, "c": 12.095}, "sites": [["Ba", "2a", 0, 0, 0], ["Ru", "4d", 0, 0.5, 0.25], ["Sb", "4e", 0, 0, 0.3565]], "relaxed_in": "r²SCAN+rVV10", "starting_structure": "a calculated one from the Materials Project"}, "values": {"filled_shells": {"Ba 5p": {"electrons_per_atom": 6.0, "centre_eV": -13.89, "lower_mark_eV": -14.2, "upper_mark_eV": -13.2}, "Ru 4d": {"electrons_per_atom": 7.7, "centre_eV": -2.2, "lower_mark_eV": -4.4, "upper_mark_eV": -0.8}, "Sb 5s": {"electrons_per_atom": 1.6, "centre_eV": -10.1, "lower_mark_eV": -10.8, "upper_mark_eV": -6.3}, "Sb 5p": {"electrons_per_atom": 3.5, "centre_eV": -3.74, "lower_mark_eV": -5.2, "upper_mark_eV": -1.8}}, "states_at_the_fermi_level_per_eV_per_atom": 0.32, "mean_states_per_eV_per_atom_in_ranges_from_the_fermi_level": {"−1.5 to 0 eV": 0.93, "−0.3 to 0 eV": 0.29, "0 to 0.3 eV": 0.41, "0 to 1.5 eV": 0.71}, "shares_at_the_fermi_level_percent": {"Ru 4d": 50, "Sb 5p": 27, "Ba 5d": 10, "Sb 5s": 5, "the rest": 8}, "states_at_the_fermi_level_per_eV_per_atom_of_its_element": {"Ba 5d": 0.16, "Ru 4d": 0.4, "Sb 5s": 0.04, "Sb 5p": 0.22}}, "ground_state": {"method": "r²SCAN+rVV10", "program": "our DFT code", "energy_above_hull_meV_per_atom": 58, "magnetic_order": "none"}, "notes_on_the_results": {"notes": ["Within 1.5 eV of the Fermi level the density of states, per eV and atom and averaged over about 0.1 eV, is highest (1.77) at −1.40 eV. It stays above half of that from −1.73 to −0.68 eV, which reaches beyond those 1.5 eV. Within 1.5 eV of the Fermi level it is lowest (0.29) at −0.15 eV."]}, "run_times": {"this_property": ["Our DFT code, r²SCAN+rVV10 single point with density of states, 2 runs (5 atoms, 9×9×9 k-mesh, 16×16×16 k-mesh for the density of states): 11 to 14 s each on 16 vCPUs (AMD EPYC).", "Of these, the runs added for the analysis of the shells (methods run: r²SCAN+rVV10) used 3.7 vCPU-minutes.", "Of these, the runs added for the analysis of the Fermi level (methods run: r²SCAN+rVV10) used 2.9 vCPU-minutes.", "A calculation may also rest on runs that weren't added for it."]}}